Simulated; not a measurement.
{"formula": "AgCuGa2O4", "space_group": "P-6m2", "property": "point defect", "of": {"defect": "Ga vacancy"}, "method": {"name": "r²SCAN supercell at one k-point, searched from several starting structures in PBEsol, corrected for its size, and set against HSE06's band edges", "program": "VASP 6.6.1, with our DFT code for the band edges and the permittivity, and pydefect 0.10.1 for the correction"}, "notes": ["Charges from +1 to −3 were calculated, in a supercell of 96 atoms whose images lie 10.3 Å apart. There, at one mean-value k-point, away from Γ, VASP relaxed 28 defect structures with PBEsol, and then, with r²SCAN, the best at each charge that the defect held. A relaxation stops, often at its first step in the second functional, once it is predicted to gain under 4 meV more in the first or 8 meV in the second, and that gain is counted. One that runs out of steps may have up to 50 meV left. The size correction (after Kumagai and Oba) uses a static permittivity of 7.6 to 11.6 by axis.", "At a charge of −1 or above, the vacancy's holes can bond the anions around it in many ways. So further starting structures brought those anions together, or moved one towards the empty site. The most promising new structures, if any, were also relaxed in r²SCAN, and count where it finds them clearly lower. A still lower one isn't ruled out.", "O₂ is taken as no richer than at 1000 K and 1 bar, and all else is at 0 K.", "The remaining notes are on the crystal's structure and ground state.", "r²SCAN binds monovalent Cu in oxides too weakly against divalent Cu and the metal, by about 0.1 eV for each Cu atom in our test against measurement. So it makes Cu₂O unstable against CuO and Cu, though the real one is stable.", "r²SCAN puts Cu's and Ag's filled d levels too high, so such a compound's gap is typically 0.8 to 1.5 eV too narrow, and can close."], "caution": "Some of these results are doubtful; see the notes after them.", "structure": {"cell": {"a": 2.976, "c": 11.924}, "sites": [["Ag", "1a", 0, 0, 0], ["Cu", "1d", "1/3", "2/3", 0.5], ["Ga", "2i", "2/3", "1/3", 0.2605], ["O", "2g", 0, 0, 0.1763], ["O", "2h", "1/3", "2/3", 0.3449]], "relaxed_in": "r²SCAN", "starting_structure": "a calculated one from the Open Quantum Materials Database"}, "values": {"host_band_gap_eV": 1.64, "stable_charges": [-1, -2, -3], "further_charges_may_be_stable": true, "transition_levels": [{"charges": "-1/-2", "above_valence_band_eV": null, "below_conduction_band_eV": null}, {"charges": "-2/-3", "above_valence_band_eV": 0.66, "below_conduction_band_eV": 0.99}], "formation_energy_with_fermi_level_at_valence_band_top_eV": {"-1": null, "-2": 5.55, "-3": 6.21}, "formation_energy_with_fermi_level_in_mid_gap_eV": 3.74, "growth_for_these_energies": {"favours_the_defect": "most", "chemical_potentials_from_elements_at_0_K_eV": {"Ga": -3.57}, "in_equilibrium_with": ["the phases into which the crystal would decompose, in its place", "O₂ gas at 1000 K and 1 bar", "solid Ga₂O₃ from the Materials Project"]}, "opposite_growth": {"chemical_potentials_from_elements_at_0_K_eV": {"Ga": -3.05}, "in_equilibrium_with": ["the phases into which the crystal would decompose, in its place", "solid CuO from the Materials Project", "solid Ga₂O₃ from the Materials Project", "solid CuGaO₂ from the Materials Project"], "adds_to_formation_energy_eV": 0.51}, "unpaired_electrons": {"-2": 1, "-3": 0}}, "ground_state": {"method": "r²SCAN", "program": "our DFT code", "energy_above_hull_meV_per_atom": 31, "magnetic_order": "none"}, "notes_on_the_results": {"notes": ["Aligned by the mean electrostatic potential, HSE06's valence-band top lies 0.78 eV below r²SCAN's, and its conduction-band bottom 0.23 eV above r²SCAN's, whose gap is 0.64 eV with the supercell's settings. Unless it is said below, a deep level stays put while those edges move, so its depth changes by that edge's shift.", "The level (−1/−2) isn't given: a further hole may well be held like the one before it, but this method can't show how deeply. It isn't known whether the defect can turn positive. At a charge of −2 the hole has a wide orbital made of the band's own states, so that hole's energy is counted from the valence-band top, and moves with it from r²SCAN to HSE06.", "At a charge of −3, its 6 nearest O (at first 1.99 Å away) move about 0.2 Å outwards. At a charge of −2, with one unpaired electron and 70% of the atoms' spin on eight Cu, its 6 nearest O (at first 1.99 Å away) move about 0.2 Å outwards.", "These energies put the crystal 31 meV per atom above its competing phases of other formulas, so it is taken as level with them, which narrows the chemical potentials' range or fixes them.", "The following capture's numbers are only for information, and aren't settled, since a carrier has a wide orbital, which so small a cell confines. At a charge of −2 the defect can capture an electron from the conduction-band bottom, which frees 0.99 eV. The atoms then move, by 0.7 amu^½ Å in mass-weighted distance, and give 0.20 eV to phonons, so the emission peaks at 0.79 eV. Of that relaxation, 0.13 eV is the correction for the cell's size, mostly for the ions' polarisation beyond it. The motion and its forces are only those within the cell. They relax too little within the cell for the phonons' energy to be told from noise, but by a classical estimate the band is 0.24 eV wide at half its height at 300 K. As it came, that energy is 83 meV, for a Huang–Rhys factor of 2.4, which is only for information. The two states' parabolas cross 0.77 eV up, which is the classical barrier to capture without light. Any error in HSE06's gap passes into these energies.", "These further numbers aren't settled. By r²SCAN's own states, at +1, −1, −2 and −3, (−1/−2) lies 0.83 eV inside the valence band. A carrier in a wide orbital is counted from its band edge there, and moves with it from r²SCAN to HSE06. The energy of so spread a hole depends on the cell. At its one k-point, the perfect crystal's highest filled level lies 0.06 eV below the valence-band top.", "Whether a charge more positive than −1 is stable isn't known, since that turns on an energy that this method can't give.", "These numbers aren't settled, and are only for information. With the Fermi level at the valence-band top, the formation energy came out at 6.20 eV at a charge of +1, 5.06 eV or less at 0 and 5.30 eV or less at −1. A bound isn't a run's energy, but that of the next charge with a weakly bound carrier added.", "The size correction reaches 2.3 eV, so the energy at a charge of −3 is less sure."], "on_the_method": {"known_error": "This sort of defect wasn't checked systematically, but donors' levels deeper than 0.1 eV were 0.4 eV from measured ones on average, and anion vacancies' 0.6 eV; formation energies were 0.5 eV off for Schottky and Frenkel pairs, nearly all in halides, and a like calculation of neutral oxygen vacancies was 0.8 eV off."}}, "run_times": {"this_property": ["Our DFT code, r²SCAN single point (8 atoms, 128 k-points): 8 s on 4 vCPUs (AMD EPYC).", "Our DFT code, HSE06 single point with band energies (8 atoms, 243 k-points, bands at 4 k-points): 70 s on 16 vCPUs (AMD EPYC).", "Our DFT code, r²SCAN single point with band energies (8 atoms, 300 k-points, bands at 4 k-points): 6 s on 4 vCPUs (AMD EPYC).", "Our DFT code, r²SCAN DFPT Γ-point phonons, permittivity and Born charges with their ground state (8 atoms, 363 k-points, further k-points of its own for the field's response): 34 s on 16 vCPUs (AMD EPYC).", "pydefect, finite-size charge corrections, 37 runs: 2 to 4 s each on 4 vCPUs, summing to 99 s.", "Its runs, timed or not, include those on the perfect crystal, and any on an element, but not those behind its hull of competing phases."]}}